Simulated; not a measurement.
{"formula": "PdIrF6", "space_group": "P-31c", "property": "electric field gradients and quadrupole couplings", "method": {"name": "r²SCAN", "program": "our DFT code", "known_error": "In our tests on 74 crystals, none a known magnet or with a U, 83 quadrupole couplings lay typically 10% from the measured ones, but small ones can be far off, and in four salts with nearly degenerate d orbitals Fe's Mössbauer splittings were mostly 1.6 to 3 times too large."}, "notes": ["The gradients are for atoms at rest. Vzz is the tensor's principal value of largest size. A coupling is the size of eQVzz/h, for the isotope's tabulated quadrupole moment Q (Stone, IAEA, INDC(NDS)-0833, 2021). The gradients are calculated with harder PAW data than usual, which can change the gradients at elements other than Ir by about a tenth.", "Spin–orbit coupling is left out, which can move the gradients at and beside Ir. In our tests it moved some heavy elements' by next to nothing, and Bi's in Bi₂Se₃ by over half.", "The gradient at Ir is less sure than the known error says. In our repeats of gradients over 0.3 × 10²¹ V/m² that passed our other checks, our DFT code's and VASP's sizes differed by over a quarter at 17 of 48 sites of Ni and 12 of 44 of Ir, against 4% of all others.", "The remaining notes are on the crystal's structure and ground state.", "The ground state's band edges weren't searched for again with spin–orbit coupling, so its gap with that may be too wide. The ground state's two gaps alone don't show whether spin–orbit coupling has inverted the bands.", "With spin–orbit coupling a gap in r²SCAN is usually too narrow, unless the bands are inverted, so it needn't be nearer the real one than the gap without.", "The magnetic orders were compared without spin–orbit coupling, which is strong on Ir, and can change which is lowest.", "r²SCAN can choose the wrong magnetic order, or give one to a crystal that really has none."], "caution": "The crystal's structure or ground state is in some doubt; see the notes after the results.", "structure": {"cell": {"a": 4.992, "c": 9.583}, "sites": [["Pd", "2c", "1/3", "2/3", 0.25], ["Ir", "2b", 0, 0, 0], ["F", "12i", 0.0177, 0.3242, 0.6184]], "relaxed_in": "r²SCAN", "starting_structure": "a calculated one from the Alexandria database"}, "values": {"sites": {"Pd": {"Vzz_1e21_V_per_m2": null}, "F": {"Vzz_1e21_V_per_m2": 18.4, "asymmetry": 0.35}}}, "ground_state": {"method": "r²SCAN", "program": "our DFT code", "energy_above_hull_meV_per_atom": 5, "magnetic_order": "antiferromagnetic", "kind_of_order_is_decided_in_this_method": false}, "notes_on_the_results": {"notes": ["In 10²¹ V/m², Vzz comes out as −3.18 (asymmetry 0.14) at Pd. That isn't given as a value, since it's what is left of large parts that cancel, on which our codes have disagreed.", "By Löwdin's projections, Ir's d orbitals hold 6.70 electrons, and dxy + dx²−y² − (dxz + dyz)/2 − dz² is −0.57, with z along the axis of Vzz. These counts move charge from anions to cations, so they compare only between sites with like neighbours, and to about 0.03 electron. A positive imbalance makes Vzz more positive, but uneven p orbitals, which aren't counted, often outweigh it.", "The gradients are those of the magnetic state, whose order, uneven filling of the orbitals or slight distortion can give a site a gradient or an asymmetry that the structure's symmetry forbids. Where it makes a site's atoms differ, the largest is given. Vzz runs from +16.8 to +18.4 at F. An NQR line leaves out the hyperfine field of that order, which would split it.", "The remaining notes are on the crystal's structure and ground state.", "The crystal lies 5 meV per atom above another structure of this formula, one from OQMD in space group R-3.", "The magnetic order is undecided, since a last start reached a state below the one that is given, and no other orders were tried there.", "Relaxed from the opposed order's symmetrised structure, with the net moment held at 6 μB in the primitive cell, the crystal reaches a state with parallel spins that lies 6.0 meV per Pd or Ir atom below the state that is given, with a gap of about 0.5 eV.", "In its magnetic order, a distortion strains the crystal by up to 0.6% and shifts atoms by up to 0.03 Å, which is averaged out in the structure that is given.", "Without a U, the gap in r²SCAN of a compound with moments on an open d shell can be several times too narrow."]}, "run_times": {"this_property": ["Our DFT code, r²SCAN single point with electric field gradients (32 atoms, 90 k-points, spin-polarised, 800 eV cutoff): 3.4 min on 16 vCPUs (AMD EPYC).", "Our DFT code, r²SCAN single point (32 atoms, 90 k-points, spin-polarised): 69 s on 16 vCPUs (AMD EPYC).", "Together these used 72 vCPU-minutes."]}}